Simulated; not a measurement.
{"formula": "Cr2Ni9Ge", "space_group": "P4/mmm", "property": "electric field gradients and quadrupole couplings", "method": {"name": "r²SCAN", "program": "our DFT code", "known_error": "In our tests on 74 crystals, none a known magnet or with a U, 83 quadrupole couplings lay typically 10% from the measured ones, but small ones can be far off, and in four salts with nearly degenerate d orbitals Fe's Mössbauer splittings were mostly 1.6 to 3 times too large."}, "notes": ["The gradients are for atoms at rest. Vzz is the tensor's principal value of largest size. A coupling is the size of eQVzz/h, for the isotope's tabulated quadrupole moment Q (Stone, IAEA, INDC(NDS)-0833, 2021). A site's number counts its element's sites in the structure's order.", "The gradient at Ni1, Ni2, Ni3 and Ni4 is less sure than the known error says. In our repeats of gradients over 0.3 × 10²¹ V/m² that passed our other checks, our DFT code's and VASP's sizes differed by over a quarter at 17 of 48 sites of Ni and 12 of 44 of Ir, against 4% of all others.", "The gradients are those of the magnetic state, whose order, uneven filling of the orbitals or slight distortion can give a site a gradient or an asymmetry that the structure's symmetry forbids. Where it makes a site's atoms differ, the largest is given. An NQR line leaves out the hyperfine field of that order, which would split it.", "The remaining notes are on the crystal's structure and ground state.", "r²SCAN puts the magnetic metals Cr, Fe and Co too low in energy beside many of their compounds, so one that has been made can seem unstable, most of all where that element is among its competing phases.", "r²SCAN can give a metal moments that are too large, or that the real one lacks, and can choose the wrong order."], "caution": "Some of these results are doubtful; see the notes after them.", "values": {"sites": {"Cr": {"Vzz_1e21_V_per_m2": 0.23, "asymmetry": 0.0, "Vzz_axis": "along c", "isotope": "53Cr", "quadrupole_coupling_size_MHz": 0.835, "highest_NQR_line_MHz": 0.417}, "Ni1": {"Vzz_1e21_V_per_m2": -3.84, "asymmetry": 0.0, "isotope": "61Ni", "quadrupole_coupling_size_MHz": 15.0, "highest_NQR_line_MHz": 7.52}, "Ni2": {"Vzz_1e21_V_per_m2": -2.1, "asymmetry": 0.05, "isotope": "61Ni", "quadrupole_coupling_size_MHz": 8.23, "highest_NQR_line_MHz": 4.12}, "Ni3": {"Vzz_1e21_V_per_m2": -2.56, "asymmetry": 0.0, "isotope": "61Ni", "quadrupole_coupling_size_MHz": 10.0, "highest_NQR_line_MHz": 5.02}, "Ni4": {"Vzz_1e21_V_per_m2": -2.91, "asymmetry": 0.1, "isotope": "61Ni", "quadrupole_coupling_size_MHz": 11.4, "highest_NQR_line_MHz": 5.72}, "Ge": {"Vzz_1e21_V_per_m2": 0.07, "asymmetry": 0.0, "isotope": "73Ge", "quadrupole_coupling_size_MHz": 0.331, "highest_NQR_line_MHz": 0.055}}}, "structure": {"cell": {"a": 3.53, "c": 10.583}, "sites": [["Cr", "2g", 0, 0, 0.334], ["Ni", "1c", 0.5, 0.5, 0], ["Ni", "2e", 0, 0.5, 0.5], ["Ni", "2h", 0.5, 0.5, 0.3323], ["Ni", "4i", 0, 0.5, 0.1662], ["Ge", "1a", 0, 0, 0]], "relaxed_in": "r²SCAN", "starting_structure": "a calculated one from the Alexandria database"}, "ground_state": {"method": "r²SCAN", "program": "our DFT code", "energy_above_hull_meV_per_atom": 22, "magnetic_order": "ferromagnetic"}, "notes_on_the_results": {"notes": ["By Löwdin's projections, Cr's d orbitals hold 5.11 electrons, and dxy + dx²−y² − (dxz + dyz)/2 − dz² is +0.02, with z along the axis of Vzz. These counts move charge from anions to cations, so they compare only between sites with like neighbours, and to about 0.03 electron. A positive imbalance makes Vzz more positive, but uneven p orbitals, which aren't counted, often outweigh it.", "At Ni1, Ni2, Ni3, Ni4 and Ge, a coarser mesh of k-points may change the gradient by up to a quarter, or by 0.04 × 10²¹ V/m² where it is small."]}, "run_times": {"this_property": ["Our DFT code, r²SCAN single point with electric field gradients, 2 runs (12 atoms, spin-polarised): 71 s (726 k-points) and 1.7 min (1,352 k-points) on 16 vCPUs (AMD EPYC).", "Our DFT code, r²SCAN single point (12 atoms, 784 k-points, spin-polarised): 53 s on 16 vCPUs (AMD EPYC).", "Together these used 61 vCPU-minutes."]}}